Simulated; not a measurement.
{"series": "MoBr4* + SiCl3* → MoBr3* + SiBrCl3*, on the clean faces of conductors", "what_changes": "the face", "about": "These values are gathered from the members' own records, and the series may have further members that aren't given here. A pair of members is compared in the methods that have both. The methods disagree on it if two put it in opposite orders, each by more than any stated margin, and it's otherwise too close to tell if one is within that margin. Signs are counted likewise. A percentage is null where the mean size is within the margin. Agreement between methods doesn't show that they're right.", "quantities": [{"quantity": "the reaction's energy, in eV", "methods_and_checks": ["Plane-wave PAW DFT. rev-vdW-DF2 made the structures and vibrations, from starts that learned potentials proposed, and r²SCAN+rVV10, optB88-vdW and RPBE are single points on those structures. optB88-vdW is close kin to rev-vdW-DF2, so their agreement shows little, and RPBE has no dispersion, so it binds large fragments too weakly. A star marks what is adsorbed. Each fragment is alone in its cell on a clean face, where a film that grows is crowded and rough. Energies are electronic, with no zero-point energy unless they say so. Against 9 binding energies of H, O and small molecules on Ru, Rh and Ir, derived from measurements, the mean absolute error was 0.33 eV (29% of the mean size) in rev-vdW-DF2, 0.49 (43%) in r²SCAN+rVV10, 0.33 (29%) in optB88-vdW and 0.29 (25%) in RPBE. In rev-vdW-DF2, all of them were too strong. RPBE's error is mostly that of NH₃ and two alkanes, which it binds too weakly or not at all. In rev-vdW-DF2, 7 differences between them of over 0.2 eV (0.61 on average) were 25% off, and 100% had the right sign. So rev-vdW-DF2 missed our pass mark (0.2 eV and 25%, with differences under 50% off and 85% right in sign). Trends between faces are barely tested. No measured case had a halogen, a precursor or a large ligand, or was on Mo or a compound. In all 26 whole reactions that were checked against tabulated enthalpies (of metal halides, carbonyls and RuO₄), all four methods put the way from the gaseous precursor to the film too far uphill, by a mean 1.6 to 1.9 eV a molecule (47% to 57% of the mean size). Their spread doesn't show this error, and how it's shared among the steps is unknown."], "members": [{"member": "Mo₃Si(110)", "note": "SiBrCl3* is taken as it lands from the gas, with no full bond from its Si to the slab. A form with one may be much lower, and may be the one in which it lands on another face. ", "rev-vdW-DF2": 0.79, "r²SCAN+rVV10": 0.64, "optB88-vdW": 0.8, "RPBE": 0.54}, {"member": "Mo₅Si₃(110)", "note": "SiBrCl3* is taken as it lands from the gas, with no full bond from its Si to the slab. A form with one may be much lower, and may be the one in which it lands on another face.", "rev-vdW-DF2": -0.4, "r²SCAN+rVV10": -0.55, "optB88-vdW": -0.37, "RPBE": -0.87}, {"member": "hexagonal MoSi₂(10-11)", "note": "SiBrCl3* is taken as it lands from the gas, with no full bond from its Si to the slab. A form with one may be much lower, and may be the one in which it lands on another face. MoBr4* moves an atom of the slab by 1.02 Å, so it doesn't simply lie on the face as that was cut. MoBr3* moves an atom of the slab by 1.16 Å, so it doesn't simply lie on the face as that was cut.", "rev-vdW-DF2": 0.4, "r²SCAN+rVV10": 0.41, "optB88-vdW": 0.28, "RPBE": -0.11}, {"member": "tetragonal MoSi₂(110)", "rev-vdW-DF2": 0.81, "r²SCAN+rVV10": 1.01, "optB88-vdW": 0.75, "RPBE": 0.68}, {"member": "tetragonal MoSi₂(112)", "note": "SiBrCl3* is taken as it lands from the gas, with no full bond from its Si to the slab. A form with one may be much lower, and may be the one in which it lands on another face.", "rev-vdW-DF2": -0.51, "r²SCAN+rVV10": -0.44, "optB88-vdW": -0.36, "RPBE": -0.75}], "agreement": {"margin": 0.05, "all methods but RPBE": {"on_each_member's_sign": {"agree": 5, "disagree": 0}, "on_each_pair's_order": {"agree": 8, "disagree": 1, "too_close_to_tell": 1}}, "all methods": {"on_each_member's_sign": {"agree": 4, "disagree": 1}, "on_each_pair's_order": {"agree": 8, "disagree": 1, "too_close_to_tell": 1}}, "r²SCAN+rVV10 against rev-vdW-DF2": {"on_each_member's_sign": {"agree": 5, "disagree": 0}, "on_each_pair's_order": {"agree": 8, "disagree": 1, "too_close_to_tell": 1}, "mean_difference": -0.004, "mean_absolute_difference_as_percent_of_the_mean_size": 19.9, "mean_absolute_difference_in_changes_between_members_as_percent_of_their_mean_size": 24.0}, "optB88-vdW against rev-vdW-DF2": {"on_each_member's_sign": {"agree": 5, "disagree": 0}, "on_each_pair's_order": {"agree": 8, "disagree": 0, "too_close_to_tell": 2}, "mean_difference": 0.002, "mean_absolute_difference_as_percent_of_the_mean_size": 12.7, "mean_absolute_difference_in_changes_between_members_as_percent_of_their_mean_size": 16.4}, "RPBE against rev-vdW-DF2": {"on_each_member's_sign": {"agree": 4, "disagree": 1}, "on_each_pair's_order": {"agree": 8, "disagree": 1, "too_close_to_tell": 1}, "mean_difference": -0.32, "mean_absolute_difference_as_percent_of_the_mean_size": 55.0, "mean_absolute_difference_in_changes_between_members_as_percent_of_their_mean_size": 25.8}}}, {"quantity": "the barrier, as the rise from the reactants to the highest of them, the top and the products, in eV", "methods_and_checks": ["Plane-wave PAW DFT. rev-vdW-DF2 made the structures and vibrations, from starts that learned potentials proposed, and r²SCAN+rVV10, optB88-vdW and RPBE are single points on those structures. optB88-vdW is close kin to rev-vdW-DF2, so their agreement shows little, and RPBE has no dispersion, so it binds large fragments too weakly. A star marks what is adsorbed. Each fragment is alone in its cell on a clean face, where a film that grows is crowded and rough. Energies are electronic, with no zero-point energy unless they say so. Against 15 barriers of small molecules on Ru, Rh, Ir and NiAl, derived from measurements (three are those of functionals that match molecular beams, one of them RPBE), the mean absolute error was 0.41 eV (46% of the mean size) in rev-vdW-DF2, 0.50 (55%) in r²SCAN+rVV10, 0.35 (39%) in optB88-vdW and 0.16 (18%) in RPBE. On average rev-vdW-DF2 put the 7 from the gas 0.56 eV (77%) too low, the 5 splittings on the surface 0.29 eV (31%) too low and the 3 recombinations 0.28 eV (22%) too high. In rev-vdW-DF2, 29 differences between them of over 0.2 eV (0.87 on average) were 58% off, and 86% had the right sign. So rev-vdW-DF2 missed our pass mark (0.2 eV and 25%, with differences under 50% off and 85% right in sign). RPBE met it. Trends between faces are barely tested. No measured case had a halogen, a precursor or a large ligand, or was on Mo or a silicide. In all 26 whole reactions that were checked against tabulated enthalpies (of metal halides, carbonyls and RuO₄), all four methods put the way from the gaseous precursor to the film too far uphill, by a mean 1.6 to 1.9 eV a molecule (47% to 57% of the mean size). Their spread doesn't show this error, and how it's shared among the steps is unknown."], "members": [{"member": "Mo₃Si(110)", "note": "SiBrCl3* is taken as it lands from the gas, with no full bond from its Si to the slab. A form with one may be much lower, and may be the one in which it lands on another face. The minimum just after the top lies 0.30 eV below the products apart, so the way back from there is that much higher.", "rev-vdW-DF2": 0.91, "r²SCAN+rVV10": 0.84, "optB88-vdW": 0.9, "RPBE": 0.97}, {"member": "Mo₅Si₃(110)", "note": "On the lowest proposed path DFT couldn't converge this step's saddle, so the barrier is only an estimate, which may be too high or too low. SiBrCl3* is taken as it lands from the gas, with no full bond from its Si to the slab. A form with one may be much lower, and may be the one in which it lands on another face. ", "rev-vdW-DF2": 0.98, "r²SCAN+rVV10": 1.02, "optB88-vdW": 0.84, "RPBE": 0.51}, {"member": "hexagonal MoSi₂(10-11)", "note": "SiBrCl3* is taken as it lands from the gas, with no full bond from its Si to the slab. A form with one may be much lower, and may be the one in which it lands on another face. MoBr4* moves an atom of the slab by 1.02 Å, so it doesn't simply lie on the face as that was cut. MoBr3* moves an atom of the slab by 1.16 Å, so it doesn't simply lie on the face as that was cut. The top moves an atom of the slab by 0.92 Å, so it doesn't simply lie on the face as that was cut.", "r²SCAN+rVV10": 1.99, "optB88-vdW": 1.71, "RPBE": 1.78}, {"member": "tetragonal MoSi₂(110)", "r²SCAN+rVV10": 1.41, "optB88-vdW": 1.32, "RPBE": 1.29}, {"member": "tetragonal MoSi₂(112)", "note": "Further bonds part past its top. SiBrCl3* is taken as it lands from the gas, with no full bond from its Si to the slab. A form with one may be much lower, and may be the one in which it lands on another face. ", "rev-vdW-DF2": 1.43, "r²SCAN+rVV10": 1.78, "optB88-vdW": 1.42, "RPBE": 1.83}]}]}